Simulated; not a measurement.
{"formula": "BaSm2CuO5", "space_group": "Pnma", "property": "orbital make-up of the electronic states", "method": {"name": "r²SCAN+U (U = 3 eV on Cu), with Löwdin's projections of the states", "program": "our DFT code", "known_error": "In our tests on eleven compounds of Cr to Ni, VASP's U, which acts on other orbitals than our DFT code's, gave the d states 1 to 9 points more of the valence edge, in one made the lowest empty state another band's, and moved the d states' centre up by up to 0.4 eV and the anion's p down by up to 0.6 in the five where those were compared, while another choice of orbitals often changes a share by 10 to 60% of itself."}, "notes": ["Our DFT code projects the states on free atoms' orbitals, made orthogonal by Löwdin's method, and our own script averages over energy, so counts and shares are approximate.", "A shell's centre is the mean energy of the middle 80% of its filled states, over all its element's atoms, and its marks are the means around their 10% and 90% points. Its count includes its share of the bonds, so a formally empty shell has one too.", "What a shell has below the lowest energy that is counted, as in the 2s bands of N, O and F, is left out, so its count can be short.", "Energies are from the valence-band top, and states are counted down to −12 eV, or −17 for Ba 5p. A shell may have gaps between its marks, so its centre is a mean and needn't be a level. Weight in a distant band can pull a mark far out, and the centre too.", "The U lowers the filled states of the shell that it acts on and raises the empty ones, so these figures depend on its size.", "The shares of the highest filled and the lowest empty state are means over any states that are degenerate with them. Those within 0.3 eV can differ, since a flatter band nearby can outweigh that state.", "The rest of the states lies in shells that aren't named, such as most elements' outer s, or in no orbital, as between the atoms. Most metals' empty p shells aren't projected on, so their neighbours' counts and shares take in part of that weight.", "The empty d shell of Ba is projected on for the shares, and not for the counts.", "The d shells of Ba and Sm are wide enough to take in part of the neighbours' states, so their weight in the filled states can be too high.", "These states are calculated without spin–orbit coupling, which would split Ba 5p.", "The remaining notes are on the crystal's structure and ground state.", "Sm is calculated as trivalent, with its 4f electrons held in the core, so their moment and levels are left out. Its PAW file is pslibrary's, regenerated with an added f projector that was set by agreement with VASP.", "Sm's empty 4f level may really lie below the conduction band, and narrow the gap.", "In our tests on ten oxides and oxychlorides of divalent Cu, the gap in r²SCAN with a U missed measured ones by 0.4 eV on average, and was from 1.0 too narrow to 0.4 too wide.", "r²SCAN+U can choose the wrong magnetic order, or give one to a crystal that really has none."], "caution": "The crystal's structure or ground state is in some doubt; see the notes after the results.", "structure": {"cell": {"a": 12.379, "b": 5.76, "c": 7.295}, "sites": [["Ba", "4c", 0.0936, 0.25, 0.0685], ["Sm", "4c", 0.2116, 0.25, 0.6134], ["Sm", "4c", 0.4258, 0.25, 0.8951], ["Cu", "4c", 0.3398, 0.25, 0.2848], ["O", "4c", 0.402, 0.25, 0.5752], ["O", "8d", 0.0675, 0.5107, 0.6675], ["O", "8d", 0.2276, 0.0078, 0.3501]], "relaxed_in": "r²SCAN+U (U = 3 eV on Cu)", "starting_structure": "a measured one from the Crystallography Open Database"}, "values": {"filled_shells": {"Ba 5p": {"electrons_per_atom": 5.9, "centre_eV": -11.11, "lower_mark_eV": -11.3, "upper_mark_eV": -10.5}, "Sm 5d": {"electrons_per_atom": 1.3, "centre_eV": -2.53, "lower_mark_eV": -4.3, "upper_mark_eV": -1.1}, "Cu 3d": {"electrons_per_atom": 9.2, "centre_eV": -3.47, "lower_mark_eV": -4.9, "upper_mark_eV": -1.1}, "O 2p": {"electrons_per_atom": 5.0, "centre_eV": -1.81, "lower_mark_eV": -3.8, "upper_mark_eV": -0.4}}, "shares_within_0.3_eV_of_the_valence_band_top_percent": {"O 2p": 77, "Cu 3d": 16, "Sm 5d": 3, "Ba 5d": 1, "the rest": 4}, "shares_within_0.3_eV_of_the_conduction_band_bottom_percent": {"Cu 3d": 59, "O 2p": 32, "Sm 5d": 3, "the rest": 5}, "shares_of_the_highest_filled_state_percent": {"O 2p": 79, "Cu 3d": 15, "Sm 5d": 1, "Ba 5d": 1, "the rest": 4}, "shares_of_the_lowest_empty_state_percent": {"Cu 3d": 60, "O 2p": 29, "Sm 5d": 4, "the rest": 6}}, "ground_state": {"method": "r²SCAN+U", "program": "our DFT code", "energy_above_hull_meV_per_atom": 0, "magnetic_order_without_4f_moments": "antiferromagnetic"}, "notes_on_the_results": {"notes": ["The highest energy at which Ba 5p holds most of the states is −10.77 eV, and the next band begins 5.20 eV above that.", "The remaining notes are on the crystal's structure and ground state.", "The electrons with a U may settle in several states, and this is the lowest that a search found in this cell."]}, "run_times": {"this_property": ["Our DFT code, r²SCAN+U single point with density of states, 2 runs (72 atoms, 3×3×3 k-mesh, 180-point k-mesh for the density of states, spin-polarised): 11 to 12 min each on 16 vCPUs (AMD EPYC).", "Of these, the runs added for the analysis of the shells (methods run: r²SCAN+U) used 3.0 vCPU-hours.", "Of these, the runs added for the analysis of the band edges (methods run: r²SCAN+U) used 3.3 vCPU-hours.", "A calculation may also rest on runs that weren't added for it."]}}